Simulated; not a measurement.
{"formula": "CaGeBr4", "space_group": "C2/m", "property": "band gap", "method": {"name": "HSE06, without phonons or spin–orbit coupling, but for the values that name the coupling", "program": "dft", "known_error": "In our tests on 31 oxides and halides of Zn, Cd, Ga, In, Ge, Sn or Sb, HSE06's gap was nearly always narrower than the measured one, by 0.55 eV on average."}, "notes": ["HSE06's band edges were sought on its k-mesh, at points where the ground state's bands lie at or near their edges, and where its own levels pointed to a narrower gap. So a place that symmetry doesn't fix is usually taken from those bands, and is only rough.", "Coordinates of k are in the reciprocal axes of the conventional cell."], "structure": {"cell": {"a": 14.442, "b": 4.105, "c": 7.143, "beta": 119.76}, "sites": [["Ca", "2a", 0, 0, 0], ["Ge", "2d", 0, 0.5, 0.5], ["Br", "4i", 0.1259, 0, 0.4657], ["Br", "4i", 0.3742, 0, 0.0482]], "relaxed_in": "r²SCAN+rVV10", "starting_structure": "a calculated one from the Open Quantum Materials Database"}, "values": {"band_gap_eV": 3.38, "gap_type": "indirect", "valence_top_at": "near k = (0, 0.31, 0)", "conduction_bottom_at": "zone-boundary point k = (1, 0, 0)", "least_direct_gap_eV": 3.58, "least_direct_gap_at": "zone-boundary point k = (1, 0, −0.5)", "band_gap_with_spin_orbit_eV": 3.35}, "ground_state": {"method": "r²SCAN+rVV10", "program": "dft", "energy_above_hull_meV_per_atom": 10, "band_gap_eV": 2.85, "magnetic_order": "none"}, "notes_on_the_results": {"notes": ["The gap with spin–orbit coupling is HSE06's, less the 0.03 eV that the coupling takes from the gap in r²SCAN on this structure."]}, "run_times": {"this_property": ["HSE06 single point with band energies (6 atoms, 48 k-points, bands at 4 k-points): 11 s on 16 vCPUs (AMD EPYC).", "r²SCAN single point, 2 runs (6 atoms): 8 s (48 k-points) and 16 s (225 k-points) on 4 vCPUs (Intel Xeon).", "r²SCAN single point with band energies, 2 runs (6 atoms, 48 k-points): 10 s (bands at 18 k-points) and 21 s (bands at 106 k-points) on 4 vCPUs (Intel Xeon).", "r²SCAN+SOC single point with band energies (6 atoms, 48 k-points, with a search for the band edges over many further k-points): 8 s on 16 vCPUs (AMD EPYC).", "Together these used 8.7 vCPU-minutes.", "Of these, the runs added for a study of the band edges with spin–orbit coupling (methods run: r²SCAN, r²SCAN+SOC) used 5.8 vCPU-minutes.", "A calculation may also rest on runs that weren't added for it."]}}